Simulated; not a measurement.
{"material": "amorphous Ti₀.₆Si₀.₄O₂ on monolayer MoSe₂", "family": "amorphous insulators on monolayer channels", "design": {"channel": "MoSe2", "host": "Ti", "guest": "Si", "share": 0.4, "nitrogen": 0}, "what": "one cell of amorphous Ti₀.₆Si₀.₄O₂", "formula": "Ti21O70Si14", "method": "Quenched from the melt with the learned potential PET-MAD, which also gave the vibrations, and relaxed with its cell in r²SCAN (our DFT code). The gap with vibrations is from one snapshot, so its difference from the gap at rest is noisy. A gap is at Γ. It passes over one filled level for every 20 anions, and up to as many empty ones that are spread over fewer than ten atoms. The optical permittivity is from r²SCAN in VASP.", "check_against_measurements": {"summary": "This method failed its check, against 20 barriers for holes by photoemission on MoS₂ and WS₂ of one or more layers. A change of insulator was 1.31 eV off (root mean square), where 0.5 was allowed and predicting no change gives 1.28. The values were 1.0 eV off, and the worst, one each of TiO₂ and ZnO, 2.5 eV. Three changes of channel on silica were 0.95 eV off, against 0.57. Six conduction edges by internal photoemission were from 0.4 eV too low to 1.4 eV too high. These figures are from before hydrogen was tethered to the anions in the melt. The channel's gap, which the barrier for electrons subtracts, is unchecked, as are the density, the permittivity and the bonds.", "properties": {}}, "caveats": ["By our own rule, a cell is partly crystallised if its cations' strongest Bragg peak is over half a perfect crystal's. Glassy ones have 0.15 to 0.4 of it, and some lie between.", "The hybrid's gaps of these glasses can miss those of real films by about 2 eV either way. Silica's is 9.9 eV against a measured 8.9 (Afanas'ev and Stesmans, 2000)."], "quench_ps": 13.8, "partly_crystallised": false, "density_g_cm3": 2.748, "optical_permittivity_zz": 3.315, "gap_ev": {"r2scan": 3.663, "hse06": 4.891, "dielectric_dependent_pbe0": 6.19, "dielectric_dependent_pbe0_with_vibrations": 6.011}, "cations": {"Si": {"anions_around": 4.0, "median_bond_angstrom": 1.624}, "Ti": {"anions_around": 4.952, "median_bond_angstrom": 1.848}}, "largest_force_left_ev_angstrom": 0.042, "structure_from_learned_potential": {"lattice_angstrom": [[11.452, 0.0, 0.0], [0.0, 11.452, 0.0], [0.0, 0.0, 11.452]], "sites_fractional": [["O", 0.526, 0.7374, 0.0074], ["O", 0.5093, 0.7855, 0.3834], ["O", 0.1036, 0.8259, 0.4192], ["O", 0.8144, 0.38, 0.5073], ["O", 0.9395, 0.5053, 0.7084], ["O", 0.3208, 0.3944, 0.9368], ["Si", 0.2234, 0.4211, 0.0386], ["Ti", 0.6064, 0.315, 0.0694], ["Ti", 0.7738, 0.9773, 0.5643], ["Si", 0.2083, 0.7735, 0.3433], ["Si", 0.941, 0.687, 0.0083], ["Si", 0.4325, 0.6658, 0.3813], ["Ti", 0.0073, 0.4331, 0.8492], ["O", 0.1287, 0.577, 0.827], ["O", 0.4972, 0.2469, 0.1597], ["O", 0.5503, 0.4561, 0.6484], ["Ti", 0.8865, 0.2139, 0.148], ["O", 0.2922, 0.8774, 0.2852], ["O", 0.4854, 0.577, 0.4749], ["Ti", 0.4517, 0.0017, 0.6297], ["O", 0.8095, 0.0812, 0.1823], ["O", 0.6824, 0.9427, 0.9983], ["Ti", 0.7975, 0.9187, 0.8908], ["Si", 0.4319, 0.4874, 0.5704], ["O", 0.8896, 0.7653, 0.7226], ["O", 0.9194, 0.9243, 0.5225], ["O", 0.942, 0.9415, 0.3005], ["O", 0.4107, 0.9357, 0.9498], ["O", 0.3178, 0.2166, 0.3565], ["O", 0.7114, 0.6223, 0.6785], ["Ti", 0.9931, 0.6427, 0.74], ["Ti", 0.6004, 0.3166, 0.7859], ["O", 0.1538, 0.6939, 0.2405], ["Ti", 0.884, 0.1514, 0.7884], ["O", 0.11, 0.3771, 0.7269], ["O", 0.0787, 0.7094, 0.0265], ["O", 0.6487, 0.2748, 0.3661], ["O", 0.4368, 0.2939, 0.7691], ["Si", 0.345, 0.2434, 0.4928], ["O", 0.0425, 0.1048, 0.771], ["O", 0.2526, 0.3257, 0.14], ["O", 0.029, 0.177, 0.0712], ["O", 0.4323, 0.6135, 0.2489], ["Ti", 0.6078, 0.1337, 0.441], ["O", 0.3153, 0.7516, 0.818], ["O", 0.9035, 0.0593, 0.923], ["O", 0.8876, 0.6484, 0.1342], ["Si", 0.6085, 0.5522, 0.741], ["O", 0.5137, 0.6394, 0.7926], ["O", 0.3328, 0.5426, 0.651], ["Si", 0.3372, 0.273, 0.8669], ["O", 0.5573, 0.467, 0.071], ["O", 0.3495, 0.0484, 0.7509], ["Ti", 0.4346, 0.9233, 0.361], ["O", 0.695, 0.8137, 0.8159], ["O", 0.9031, 0.2867, 0.2862], ["O", 0.3087, 0.0648, 0.1549], ["O", 0.5135, 0.0593, 0.3377], ["O", 0.3735, 0.9463, 0.505], ["O", 0.8839, 0.8118, 0.9696], ["Si", 0.7511, 0.7566, 0.6978], ["O", 0.7506, 0.8549, 0.2116], ["O", 0.9278, 0.2931, 0.8665], ["O", 0.6112, 0.2471, 0.9239], ["O", 0.7692, 0.1542, 0.5186], ["O", 0.6505, 0.4577, 0.8379], ["Ti", 0.2349, 0.6403, 0.7311], ["Ti", 0.3469, 0.2126, 0.2013], ["Ti", 0.624, 0.8406, 0.1034], ["Ti", 0.081, 0.1193, 0.9338], ["O", 0.093, 0.4107, 0.9884], ["O", 0.4916, 0.8747, 0.7166], ["Si", 0.1901, 0.6801, 0.1045], ["Ti", 0.3493, 0.9195, 0.108], ["O", 0.2008, 0.0144, 0.9451], ["Si", 0.8187, 0.2658, 0.588], ["O", 0.7294, 0.9973, 0.3885], ["Si", 0.8066, 0.9728, 0.2725], ["O", 0.1181, 0.6966, 0.6467], ["O", 0.7685, 0.5213, 0.3084], ["O", 0.3805, 0.3791, 0.5003], ["Si", 0.9654, 0.8524, 0.4099], ["O", 0.947, 0.228, 0.6347], ["O", 0.6479, 0.678, 0.1757], ["Ti", 0.4645, 0.7839, 0.8417], ["O", 0.9248, 0.5904, 0.9069], ["O", 0.799, 0.0175, 0.7319], ["O", 0.7165, 0.8309, 0.5842], ["O", 0.3799, 0.1634, 0.9484], ["O", 0.8888, 0.7354, 0.377], ["O", 0.4952, 0.9024, 0.1755], ["Ti", 0.7992, 0.6697, 0.2604], ["O", 0.7595, 0.3064, 0.1095], ["O", 0.2982, 0.6951, 0.4198], ["O", 0.2505, 0.5541, 0.0813], ["Ti", 0.117, 0.2342, 0.6835], ["Ti", 0.519, 0.611, 0.1155], ["Si", 0.3333, 0.0403, 0.8899], ["O", 0.2865, 0.7783, 0.0761], ["O", 0.2306, 0.2156, 0.573], ["O", 0.4612, 0.1719, 0.5359], ["O", 0.2047, 0.2195, 0.8382], ["O", 0.6035, 0.0257, 0.5744], ["O", 0.7401, 0.2632, 0.7102], ["Ti", 0.7785, 0.3676, 0.3529]]}, "structure_after_r2scan": {"lattice_angstrom": [[11.119, -0.122, 0.473], [-0.122, 11.532, -0.068], [0.473, -0.068, 11.889]], "sites_fractional": [["O", 0.534, 0.7422, 0.0173], ["O", 0.5119, 0.778, 0.361], ["O", 0.0947, 0.8131, 0.4193], ["O", 0.8331, 0.3743, 0.5074], ["O", 0.9302, 0.4933, 0.7511], ["O", 0.3262, 0.3905, 0.9265], ["Si", 0.2208, 0.4211, 0.0281], ["Ti", 0.6145, 0.3132, 0.0618], ["Ti", 0.7627, 0.9754, 0.5649], ["Si", 0.2038, 0.7687, 0.3352], ["Si", 0.9462, 0.7101, 0.0298], ["Si", 0.4312, 0.6582, 0.3608], ["Ti", 0.0407, 0.4093, 0.8261], ["O", 0.1252, 0.5643, 0.8268], ["O", 0.4939, 0.2491, 0.152], ["O", 0.5231, 0.4871, 0.6411], ["Ti", 0.8877, 0.2162, 0.1524], ["O", 0.291, 0.8808, 0.2899], ["O", 0.4783, 0.5713, 0.4503], ["Ti", 0.4468, 0.9588, 0.6403], ["O", 0.8131, 0.0843, 0.2043], ["O", 0.6881, 0.9465, 0.0024], ["Ti", 0.8046, 0.9081, 0.8905], ["Si", 0.4131, 0.5124, 0.5634], ["O", 0.8649, 0.7765, 0.7657], ["O", 0.9156, 0.9278, 0.5214], ["O", 0.9469, 0.9376, 0.3031], ["O", 0.4063, 0.9401, 0.9575], ["O", 0.3252, 0.2471, 0.3488], ["O", 0.6995, 0.6294, 0.6986], ["Ti", 0.9711, 0.6399, 0.7838], ["Ti", 0.6132, 0.2943, 0.7878], ["O", 0.149, 0.6945, 0.2345], ["Ti", 0.8979, 0.1305, 0.7596], ["O", 0.1287, 0.3725, 0.6938], ["O", 0.0902, 0.728, 0.0269], ["O", 0.6737, 0.2703, 0.3576], ["O", 0.4519, 0.2797, 0.7624], ["Si", 0.3518, 0.2633, 0.4807], ["O", 0.0577, 0.0836, 0.7417], ["O", 0.2468, 0.3331, 0.1302], ["O", 0.0181, 0.1735, 0.0559], ["O", 0.4365, 0.6026, 0.2339], ["Ti", 0.6115, 0.1393, 0.4407], ["O", 0.3042, 0.7521, 0.852], ["O", 0.9063, 0.0447, 0.8992], ["O", 0.9035, 0.6649, 0.1552], ["Si", 0.5862, 0.5489, 0.7445], ["O", 0.4969, 0.6238, 0.8282], ["O", 0.3194, 0.5957, 0.6331], ["Si", 0.3398, 0.2683, 0.8583], ["O", 0.5779, 0.4652, 0.0546], ["O", 0.3596, 0.0309, 0.7587], ["Ti", 0.4343, 0.9178, 0.3681], ["O", 0.6593, 0.8251, 0.8296], ["O", 0.9163, 0.3085, 0.272], ["O", 0.3032, 0.0722, 0.1577], ["O", 0.5158, 0.0535, 0.3505], ["O", 0.3716, 0.924, 0.5122], ["O", 0.8807, 0.8277, 0.9947], ["Si", 0.7301, 0.7649, 0.7186], ["O", 0.7488, 0.8588, 0.2198], ["O", 0.9671, 0.2585, 0.8455], ["O", 0.6204, 0.2387, 0.9237], ["O", 0.7678, 0.1529, 0.5206], ["O", 0.6392, 0.4438, 0.8135], ["Ti", 0.2261, 0.6645, 0.7478], ["Ti", 0.3362, 0.2243, 0.1961], ["Ti", 0.6346, 0.8445, 0.1075], ["Ti", 0.0657, 0.1231, 0.9154], ["O", 0.0925, 0.4021, 0.9769], ["O", 0.4776, 0.8306, 0.7128], ["Si", 0.1951, 0.685, 0.1014], ["Ti", 0.3562, 0.927, 0.1197], ["O", 0.1851, 0.0198, 0.933], ["Si", 0.8345, 0.2589, 0.5809], ["O", 0.7287, 0.9885, 0.4012], ["Si", 0.8089, 0.9707, 0.2821], ["O", 0.0956, 0.7297, 0.7036], ["O", 0.7637, 0.5259, 0.3152], ["O", 0.3456, 0.3969, 0.5221], ["Si", 0.9578, 0.8521, 0.4108], ["O", 0.9654, 0.2132, 0.6127], ["O", 0.6613, 0.6773, 0.1649], ["Ti", 0.4631, 0.7769, 0.8609], ["O", 0.9147, 0.6196, 0.933], ["O", 0.7933, 0.0136, 0.7225], ["O", 0.7108, 0.8297, 0.6031], ["O", 0.3706, 0.1631, 0.9409], ["O", 0.8679, 0.7418, 0.3868], ["O", 0.5025, 0.9163, 0.1756], ["Ti", 0.7916, 0.6746, 0.2702], ["O", 0.7674, 0.2963, 0.0973], ["O", 0.2915, 0.6874, 0.4], ["O", 0.2425, 0.5561, 0.0673], ["Ti", 0.1318, 0.2194, 0.6692], ["Ti", 0.5358, 0.6081, 0.1049], ["Si", 0.3291, 0.0351, 0.8939], ["O", 0.3022, 0.7804, 0.0873], ["O", 0.2465, 0.1918, 0.5576], ["O", 0.4833, 0.2178, 0.5068], ["O", 0.208, 0.2223, 0.8192], ["O", 0.5859, 0.029, 0.5819], ["O", 0.7648, 0.2557, 0.7096], ["Ti", 0.7934, 0.3764, 0.3591]]}, "run_times": ["r²SCAN and HSE06 on the channel in our DFT code, 2 runs (3 to 12 atoms): 10 to 58 s each on 16 vCPUs (AMD EPYC).", "melt, quench and vibrations of the glass with PET-MAD, 6 runs (105 atoms): 3,016 to 3,149 s each on 4 vCPUs (AMD EPYC).", "r²SCAN relaxation of the glass in our DFT code, 6 runs (105 atoms): 225 to 812 s each on 16 vCPUs (AMD EPYC, Intel Xeon).", "levels of the glass in our DFT code, once with HSE06 and twice with dielectric-dependent PBE0, 6 runs (105 atoms): 251 to 456 s each on 16 vCPUs (AMD EPYC, Intel Xeon).", "melt and quench of the film with PET-MAD, 16 runs (141 atoms): 1,020 to 3,281 s each on 4 vCPUs (AMD EPYC, Intel Xeon).", "relaxation of the sheet on the film with PET-MAD and D3, 16 runs (177 atoms): 425 to 999 s each on 4 vCPUs (AMD EPYC).", "r²SCAN+rVV10 relaxation of the stack in our DFT code, 16 runs (177 atoms): 89 to 363 s each on 16 vCPUs (AMD EPYC, Intel Xeon)."]}